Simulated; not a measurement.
{"formula": "Ag7Zn5Sn", "space_group": "Imm2", "property": "electric field gradients and quadrupole couplings", "method": {"name": "r²SCAN", "program": "dft", "known_error": "In our tests on 74 crystals, 83 quadrupole couplings of various elements lay typically 10% from the measured ones, and within 25% four times in five, though small ones can be far off."}, "notes": ["The gradients are for atoms at rest. Vzz is the tensor's principal value of largest size. A coupling is the size of eQVzz/h, for the isotope's tabulated quadrupole moment Q (Stone, IAEA, INDC(NDS)-0833, 2021). A site's number counts its element's sites in the structure's order.", "Spin–orbit coupling is left out, which can move the gradients at and beside Sn. In our tests it moved some heavy elements' by next to nothing, and Bi's in Bi₂Se₃ by over half.", "The remaining notes are on the crystal's structure and ground state.", "r²SCAN puts grey tin, the reference for Sn, about 0.1 eV per atom too far below white tin, the metal (against the real difference in Mehl et al., arXiv:2010.07168). So a metal's formation energy can be about 0.1 eV too high for each Sn atom, as our fit to measured intermetallics also finds, with a wide scatter. That changes its energy above the hull only where elemental Sn is a competing phase."], "caution": "Some of these results are doubtful; see the notes after them.", "structure": {"cell": {"a": 5.193, "b": 9.085, "c": 9.335}, "sites": [["Ag", "2a", 0, 0, 0], ["Ag", "2a", 0, 0, 0.297], ["Ag", "2b", 0, 0.5, 0.3748], ["Ag", "4d", 0, 0.2976, 0.1443], ["Ag", "4d", 0, 0.3453, 0.6481], ["Zn", "2b", 0, 0.5, 0.9113], ["Zn", "8e", 0.2503, 0.2536, 0.8971], ["Sn", "2a", 0, 0, 0.6363]], "relaxed_in": "r²SCAN", "starting_structure": "a calculated one from the Alexandria database"}, "values": {"sites": {"Ag1": {"Vzz_1e21_V_per_m2": 3.12, "asymmetry": 0.18}, "Ag2": {"Vzz_1e21_V_per_m2": -1.76, "asymmetry": 0.94}, "Ag3": {"Vzz_1e21_V_per_m2": -5.43, "asymmetry": 0.26}, "Ag4": {"Vzz_1e21_V_per_m2": -4.69, "asymmetry": 0.02}, "Ag5": {"Vzz_1e21_V_per_m2": -2.22, "asymmetry": 0.84}, "Zn1": {"Vzz_1e21_V_per_m2": -3.25, "asymmetry": 0.02, "Vzz_axis": "along b", "isotope": "67Zn", "quadrupole_coupling_size_MHz": 9.58, "highest_NQR_line_MHz": 2.87}, "Zn2": {"Vzz_1e21_V_per_m2": 4.84, "asymmetry": 0.55, "Vzz_axis": "at 64° to its shortest bond (to Zn)", "isotope": "67Zn", "quadrupole_coupling_size_MHz": 14.3, "highest_NQR_line_MHz": 4.07}, "Sn": {"Vzz_1e21_V_per_m2": 4.61, "asymmetry": 0.52}}}, "ground_state": {"method": "r²SCAN", "program": "dft", "energy_above_hull_meV_per_atom": 46, "magnetic_order": "none"}, "notes_on_the_results": {"notes": ["At Zn1, a coarser mesh of k-points changes the gradient by 8%.", "At Ag1, Ag2, Ag3, Ag4, Ag5 and Sn, a coarser mesh of k-points may change the gradient by up to a quarter, or by 0.04 × 10²¹ V/m² where it is small.", "Where the asymmetry is near 1, Vzz's sign and axis say little."]}, "run_times": {"this_property": ["r²SCAN single point with electric field gradients, 2 runs (13 atoms): 30 s (500 k-points) and 55 s (864 k-points) on 16 vCPUs (Intel Xeon)."]}}